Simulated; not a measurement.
{"formula": "CuPdSe", "space_group": "C2/m", "property": "Bader charges", "method": {"name": "r²SCAN, with Bader's analysis of the density", "program": "our DFT code", "known_error": "In our tests on over 100 crystals, our DFT code's and VASP's mean charges of an element differed by 0.01 e in the median, and by about 0.3 e at most, in perchlorates, where our DFT code's match a calculation with all the electrons."}, "notes": ["A Bader charge is not an oxidation state: in a salt it's usually smaller, and in an alloy it also counts how the atoms share the space.", "Our own script averages the atoms' charges, and gives any maximum of the density on a bond between two like atoms of a non-metal or metalloid to those atoms.", "Electrons between the atoms, as in an electride, count as an atom's unless the density has a maximum there."], "values": {"mean_charges_e": {"Cu": 0.34, "Pd": 0.0, "Se": -0.34}, "mean_basin_volumes_Å3": {"Cu": 11.4, "Pd": 17.1, "Se": 20.4}}, "structure": {"cell": {"a": 8.673, "b": 3.723, "c": 6.251, "beta": 104.11}, "sites": [["Cu", "4i", 0.1251, 0, 0.424], ["Pd", "4i", 0.3996, 0, 0.2705], ["Se", "4i", 0.324, 0, 0.8084]], "relaxed_in": "r²SCAN", "starting_structure": "a calculated one from the Alexandria database"}, "ground_state": {"method": "r²SCAN", "program": "our DFT code", "energy_above_hull_meV_per_atom": 108, "magnetic_order": "none"}, "run_times": {"this_property": ["Our DFT code, r²SCAN single point with Bader charges (6 atoms, 972 k-points): 59 s on 4 vCPUs (Intel Xeon)."]}}